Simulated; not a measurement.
{"formula": "LiSr2TcO6", "space_group": "P2_1/c", "property": "effective masses", "method": {"name": "r²SCAN without spin–orbit coupling or phonons, as the bare bands' conductivity masses, averaged over each edge's carriers at 300 K", "program": "The DFT code and BoltzTraP2 26.3.1", "known_error": "We have no test on bands as narrow as its holes', whose masses depend strongly on the functional, and whose real carriers often hop as small polarons, while in our tests the electrons' masses of 12 semiconductors were 8% off HSE06's."}, "notes": ["A carrier's mass is the harmonic mean over directions.", "The distance to the next band is the least at one k-point, among the states within 0.1 eV of the edge.", "Coordinates of k are in the reciprocal axes of the conventional cell.", "The remaining notes are on the crystal's structure and ground state.", "The gap in r²SCAN is typically 20 to 30% too narrow, by our tests."], "structure": {"cell": {"a": 5.572, "b": 5.535, "c": 9.603, "beta": 125.4}, "sites": [["Li", "2a", 0, 0, 0], ["Sr", "4e", 0.2512, 0.0165, 0.7492], ["Tc", "2d", 0.5, 0, 0.5], ["O", "4e", 0.2159, 0.0043, 0.2636], ["O", "4e", 0.2691, 0.7166, 0.0247], ["O", "4e", 0.3103, 0.2417, 0.0246]], "relaxed_in": "r²SCAN", "starting_structure": "a calculated one from the Alexandria database"}, "values": {"electron_mass_mₑ": 1.1, "electron_masses_by_direction_mₑ": {"along b": 1.0, "at 8° from a": 1.1, "at 8° from the normal to the ab plane": 1.2}, "electron_density_of_states_mass_mₑ": 2.2, "effective_density_of_conduction_states_at_300_K_per_cm3": 8e+19, "conduction_bottom_at": "Γ", "distance_to_the_next_conduction_band_eV": 0.0, "hole_mass_mₑ": 3.4, "hole_masses_by_direction_mₑ": {"at 6° from a": 3.2, "along b": 3.4, "at 6° from the normal to the ab plane": 3.6}, "hole_density_of_states_mass_mₑ": 12, "effective_density_of_valence_states_at_300_K_per_cm3": 1e+21, "valence_top_at": "near k = (0.01, 0, 0.34)", "distance_to_the_next_valence_band_eV": 0.0}, "ground_state": {"method": "r²SCAN", "program": "dft", "energy_above_hull_meV_per_atom": 0, "magnetic_order": "none"}, "notes_on_the_results": {"notes": ["The valence band comes within 0.02 eV of its top at Γ too."]}, "run_times": {"this_property": ["r²SCAN single point with band energies, 6 runs (20 atoms, 36 k-points): from 9 s (bands at 67 k-points) to 39 s (bands at 281 k-points) on 16 vCPUs, summing to 2.1 min.", "r²SCAN single point with band energies (20 atoms, 36 k-points, bands at 1 k-point): 21 s on 4 vCPUs (Intel Xeon).", "BoltzTraP2, band interpolation and Boltzmann transport (20 atoms, 12 bands, 731 irreducible k-points): 30 s on 4 vCPUs (Intel Xeon).", "Together these used 37 vCPU-minutes."]}}